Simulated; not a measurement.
{"material": "amorphous Ta₅₇Hf₂₃Nb₂₀ oxide", "family": "optical oxide films and glasses", "design": {"base": "Ta", "second": "Nb", "second_percent": 20, "third": "Hf", "third_percent": 23, "fourth": null, "fourth_percent": 0}, "nominal_atomic_percent": {"Hf": 6.79, "Nb": 5.91, "O": 70.46, "Ta": 16.84}, "method": "One cell of this glass, which learned potentials quenched from the melt and DFT then relaxed. One cell's values scatter about the glass's. Springs kept the hot anions from pairing. So fast a quench leaves more disorder than a real glass has, and the composition may really crystallise or unmix. VASP then calculated the cells in r²SCAN+rVV10 at one k-point, without spin. A cell counts as relaxed if no force is over 0.15 eV/Å. A learned potential proposes how the ions follow a strain or a field, and directions in which it slides are pinned. That can leave one cell's modulus a fifth too high. The moduli are Voigt's averages, an upper bound. Neighbours are counted within 1.32 times the cation's usual distance to its three nearest anions, and their means are over the cations. The mean bond length averages each kind of bond's median. The formation energy is from the elements' crystals and molecules, whose runs had their own cutoff and k-meshes, with no correction. The electrons' responses are plain r²SCAN's. The spectrum is of independent electrons on a finer mesh, with the empty bands raised by HSE06's shift. Tauc's line is fitted where α is 30,000 to 200,000 per cm, and no gap is given where it ends well below the cells' lowest transitions. The index is at 633 nm, from ε∞ in a finite field, with that spectrum's dispersion.", "check_against_measurements": {"summary": "Against measurements on dense films and bulk glasses of oxides and oxynitrides, this method's mean error, and its root-mean-square error in a change, were: density 1% low and 5% (45 cases); Young's modulus 18% low and 21% (29 cases); index 1% high and 3% (34 cases); dielectric constant κ 3% low and 37% (76 cases); Tauc gap 13% low and 23% (31 cases, and 1 with no value). Over amorphous materials of all sorts, they were 1% high and 2% for 50 bond lengths, and 1% high and 13% for 53 coordination numbers. No formation energy or thermal conductivity was compared.", "properties": {"density": {"bar": "met", "least_change_taken_as_resolved": "12%"}, "Young's modulus": {"bar": "missed, with an error in a change of 21% (23% among films), against a bar of 11% and 64% for predicting no change", "least_change_taken_as_resolved": "26%"}, "refractive index": {"bar": "missed, with an error in a change of 4.1% among films, against a bar of 3.5% and 19% for predicting no change", "least_change_taken_as_resolved": "7%"}, "dielectric constant κ": {"bar": "missed, with an error in a change of 37% (45% among films), against a bar of 15% and 90% for predicting no change", "least_change_taken_as_resolved": "57%"}, "Tauc gap": {"bar": "missed, with an error in a change of 23%, against a bar of 9% and 39% for predicting no change", "least_change_taken_as_resolved": "26%"}, "mean bond length": {"bar": "missed, with an error in a change of 2.7% among films, against a bar of 2% and 22% for predicting no change", "least_change_taken_as_resolved": "4%"}, "mean coordination number": {"bar": "missed, with an error in a change of 13% (15% among films), against a bar of 10% and 69% for predicting no change", "least_change_taken_as_resolved": "17%"}}}, "atoms_in_the_cell": {"Hf": 6, "Nb": 6, "O": 72, "Ta": 18}, "density_g_per_cm3": 7.042, "youngs_modulus_gpa": 87.859, "mean_coordination": 5.867, "mean_bond_length_angstrom": 2.004, "formation_energy_ev_per_atom": -3.076, "static_dielectric_constant": 18.587, "refractive_index": 2.093, "tauc_gap_ev": 4.491, "bulk_modulus_gpa": 77.312, "shear_modulus_gpa": 33.519, "electronic_dielectric_constant": 4.199, "hse06_gap_between_levels_at_gamma_ev": 4.373, "failures": [], "structure_from_the_learned_potential": {"cubic_cell_side_angstrom": 11.411, "positions_angstrom": {"Hf": [[7.059, 10.41, 11.163], [0.268, 5.6, 9.331], [5.779, 7.595, 10.481], [10.624, 2.932, 11.071], [11.399, 0.535, 3.288], [4.454, 3.718, 1.972]], "Nb": [[2.37, 3.546, 11.007], [8.514, 0.114, 8.047], [0.674, 3.862, 2.282], [3.955, 2.817, 5.301], [0.324, 6.68, 3.897], [7.2, 8.407, 6.507]], "O": [[11.016, 2.877, 6.572], [10.155, 6.585, 10.27], [1.62, 5.483, 7.577], [0.436, 4.684, 4.397], [10.747, 3.676, 9.182], [7.338, 0.156, 3.66], [5.603, 9.535, 10.293], [9.845, 10.91, 6.928], [7.82, 1.179, 6.121], [5.377, 8.409, 6.02], [6.003, 2.529, 5.13], [3.185, 1.171, 4.932], [9.83, 10.46, 3.806], [0.832, 0.795, 7.628], [8.732, 5.165, 8.558], [6.753, 7.517, 8.277], [2.504, 4.341, 1.626], [2.891, 7.913, 7.436], [11.355, 8.468, 4.23], [6.479, 9.801, 1.825], [6.944, 6.263, 3.531], [7.177, 3.575, 7.758], [6.216, 4.412, 1.377], [8.677, 3.801, 5.732], [11.096, 0.033, 1.341], [0.351, 8.97, 7.042], [10.31, 3.613, 1.713], [4.599, 10.788, 3.327], [10.72, 5.269, 7.214], [10.984, 1.036, 10.364], [4.115, 3.231, 0.02], [4.504, 2.339, 7.15], [4.54, 1.824, 2.481], [0.484, 4.632, 11.12], [4.001, 6.01, 6.325], [7.129, 8.905, 4.155], [0.889, 2.372, 3.345], [8.218, 3.962, 3.432], [0.559, 11.059, 5.002], [9.823, 6.29, 4.449], [8.661, 8.148, 2.161], [8.739, 10.859, 9.913], [1.193, 7.448, 9.517], [7.378, 9.981, 7.388], [4.481, 7.646, 3.658], [7.191, 2.122, 2.42], [9.142, 1.874, 8.323], [2.134, 2.09, 9.83], [7.417, 6.226, 6.276], [9.714, 1.64, 3.913], [0.398, 6.055, 2.203], [0.214, 10.138, 9.742], [4.075, 7.119, 9.613], [5.636, 7.337, 1.069], [8.598, 2.985, 11.366], [4.093, 4.084, 3.946], [8.68, 5.698, 1.095], [1.811, 11.058, 2.729], [10.525, 8.823, 0.355], [1.002, 2.537, 0.752], [2.807, 9.387, 5.219], [8.717, 10.665, 1.077], [7.827, 8.302, 10.951], [6.727, 5.79, 10.196], [6.078, 0.567, 0.475], [6.653, 0.781, 8.446], [5.033, 4.959, 8.296], [2.55, 10.452, 8.954], [9.066, 8.615, 5.892], [2.035, 6.802, 4.662], [2.492, 4.946, 9.71], [2.438, 3.514, 6.13]], "Ta": [[8.011, 3.971, 1.441], [2.934, 10.896, 4.135], [1.231, 0.475, 9.262], [3.456, 5.986, 8.25], [10.693, 9.699, 5.625], [10.379, 10.652, 11.26], [0.708, 4.295, 6.241], [8.247, 5.464, 4.735], [6.111, 7.799, 2.814], [6.902, 5.569, 8.391], [3.658, 7.637, 5.47], [5.899, 0.529, 2.318], [8.313, 9.848, 2.89], [9.448, 3.649, 7.62], [1.566, 8.9, 8.467], [8.004, 2.054, 4.282], [6.341, 2.056, 7.118], [9.257, 7.371, 0.274]]}}, "structure_relaxed_by_dft": {"cubic_cell_side_angstrom": 11.25, "positions_angstrom": {"Hf": [[6.813, 10.752, 10.522], [11.204, 5.61, 9.135], [5.534, 7.847, 10.653], [10.521, 2.923, 10.897], [0.051, 0.459, 3.156], [4.46, 3.314, 2.055]], "Nb": [[2.492, 3.291, 10.879], [8.524, 0.2, 7.673], [0.76, 3.741, 2.279], [4.021, 2.545, 5.198], [0.193, 6.433, 3.789], [7.12, 8.424, 6.174]], "O": [[10.965, 3.053, 6.383], [9.909, 6.232, 10.505], [1.761, 5.057, 7.87], [0.308, 4.476, 4.212], [10.396, 3.655, 9.022], [7.234, 0.215, 3.598], [5.209, 9.727, 10.236], [9.808, 10.806, 6.572], [7.577, 1.217, 6.076], [5.283, 8.057, 5.465], [5.995, 2.717, 5.262], [3.404, 0.714, 5.387], [9.721, 10.24, 3.748], [0.743, 0.791, 7.367], [8.91, 5.511, 8.322], [6.666, 7.733, 7.966], [2.598, 4.143, 1.624], [2.858, 7.609, 7.429], [0.173, 8.271, 4.096], [6.334, 9.673, 1.989], [6.54, 6.388, 3.562], [7.31, 3.772, 7.818], [5.875, 4.298, 1.015], [8.49, 3.776, 5.529], [10.91, 11.054, 1.294], [0.364, 8.759, 6.957], [10.264, 3.716, 1.599], [4.493, 10.043, 3.445], [10.751, 5.41, 6.98], [10.841, 1.04, 10.132], [3.903, 2.356, 0.4], [4.531, 2.484, 7.196], [4.283, 1.498, 3.136], [0.741, 4.457, 10.634], [3.998, 5.691, 6.415], [7.186, 8.831, 4.095], [0.978, 2.229, 3.335], [7.989, 3.957, 3.273], [0.721, 10.812, 4.887], [9.517, 6.271, 4.088], [8.725, 8.095, 1.959], [8.699, 10.724, 9.485], [1.079, 7.276, 9.45], [7.196, 10.08, 6.894], [3.81, 7.257, 3.565], [6.622, 2.259, 2.521], [9.106, 1.919, 7.897], [2.162, 2.068, 9.493], [7.365, 6.168, 6.189], [9.504, 1.629, 3.712], [0.643, 5.944, 2.139], [0.273, 9.973, 9.529], [3.997, 7.173, 9.625], [5.304, 7.499, 1.346], [8.446, 2.898, 11.198], [4.05, 3.925, 3.936], [8.23, 5.659, 1.204], [1.919, 10.957, 2.71], [10.035, 8.656, 11.168], [0.963, 2.407, 0.728], [2.644, 9.002, 5.297], [8.41, 10.724, 0.858], [7.441, 8.7, 10.764], [7.095, 6.369, 10.183], [5.876, 0.596, 0.669], [6.636, 0.88, 8.631], [5.337, 5.128, 8.417], [2.571, 10.298, 8.687], [9.034, 8.403, 5.85], [1.666, 6.251, 5.172], [3.318, 4.634, 9.903], [2.43, 3.238, 5.916]], "Ta": [[7.655, 3.899, 1.318], [2.774, 10.578, 4.304], [1.238, 0.478, 8.982], [3.547, 5.819, 8.386], [10.638, 9.433, 5.455], [10.162, 10.482, 10.934], [0.99, 4.409, 6.108], [7.913, 5.491, 4.494], [5.506, 8.061, 3.143], [7.055, 5.88, 8.296], [3.452, 7.226, 5.466], [5.667, 0.298, 2.48], [8.247, 9.746, 2.62], [9.436, 3.807, 7.329], [1.564, 8.715, 8.39], [7.836, 2.123, 4.225], [6.348, 2.242, 7.276], [8.655, 7.254, 0.129]]}}, "run_times": ["melt and quench on the learned potential PET-MAD-S 1.6 (with VASP's single points, to correct its pressure), 6 runs (98 to 102 atoms): 6,443 to 7,236 s each on 4 vCPUs (AMD EPYC).", "r²SCAN+rVV10 relaxation in VASP, 6 runs (98 to 102 atoms): 611 to 2,812 s each on 16 vCPUs (AMD EPYC, Intel Xeon).", "r²SCAN response to a field in VASP, 4 runs (98 to 102 atoms): 2,091 to 3,770 s each on 16 vCPUs (AMD EPYC, Intel Xeon).", "r²SCAN+rVV10 force constants in VASP, 4 runs (98 to 102 atoms): 605 to 1,443 s each on 16 vCPUs (AMD EPYC, Intel Xeon).", "r²SCAN+rVV10 elastic constants in VASP, 6 runs (98 to 102 atoms): 1,119 to 1,594 s each on 16 vCPUs (AMD EPYC, Intel Xeon).", "HSE06 levels in VASP, 4 runs (98 to 102 atoms): 286 to 396 s each on 16 vCPUs (AMD EPYC).", "r²SCAN optical spectrum in VASP, 4 runs (98 to 102 atoms): 774 to 1,276 s each on 16 vCPUs (AMD EPYC).", "r²SCAN response to a field in VASP (again, by damped steps, as the Born charges had missed their sum rule) (98 atoms): 4,994 s on 16 vCPUs (AMD EPYC)."]}